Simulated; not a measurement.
{"formula": "CrOCl", "space_group": "Pmmn", "property": "infrared spectrum", "method": {"name": "r²SCAN+U+rVV10 (U = 1 eV on Cr), from the harmonic vibrations at Γ and the Born charges, with those charges from Berry phases, and with the electronic permittivity in HSE06", "program": "dft", "known_error": "In our tests of r²SCAN on 200 measured infrared and Raman lines of 41 crystals, half of the frequencies were within 1.6% and nine in ten within 7%, soft ones worst, but no intensity was compared with a measurement; none of those tests was on a magnet."}, "notes": ["In our tests HSE06's electronic permittivity was 5% below the measured one in MnO, and 7 to 25% below PBEsol+U's in four oxides.", "By symmetry, the optical modes are 3Ag + 3B2g + 3B3g, seen in Raman spectra alone; and 2B1u + 2B2u + 2B3u, seen in infrared spectra alone.", "Only a few kinds of bond are examined in naming a mode's motion, so it may also stretch others.", "The lines are at their harmonic, transverse frequencies. Stability away from Γ wasn't calculated. Intensities are areas, averaged over directions and for a mole of the formula as it's written. A relative one has the largest as 100, and is null where symmetry forbids the line. Brackets give the direction of the field that is absorbed. Only the main shares of the kinetic energy are given.", "The remaining notes are on the crystal's structure and ground state.", "In our tests on oxides, the gap in r²SCAN with a U missed measured ones by 0.5 eV on average, and was about as often too wide as too narrow.", "r²SCAN+U+rVV10 can choose the wrong magnetic order, or give one to a crystal that really has none."], "caution": "The crystal's structure or ground state is in some doubt; see the notes after the results.", "structure": {"origin_choice": 2, "cell": {"a": 3.19, "b": 3.858, "c": 7.706}, "sites": [["Cr", "2a", 0.25, 0.25, 0.1091], ["O", "2b", 0.25, 0.75, 0.0538], ["Cl", "2b", 0.25, 0.75, 0.6713]], "relaxed_in": "r²SCAN+U+rVV10 (U = 1 eV on Cr)", "starting_structure": "a calculated one from the Materials Project"}, "values": {"infrared_active_lines": 6, "strongest_line_cm-1": 524, "its_intensity_km_per_mol": 798, "total_intensity_km_per_mol": 1535, "highest_polar_longitudinal_frequency_cm-1": 699, "lines": [{"frequency_cm-1": 103, "symmetry": "B3g", "relative_intensity": null, "raman_active": true, "kinetic_energy": "Cl 98%"}, {"frequency_cm-1": 124, "symmetry": "B2u (∥ b)", "relative_intensity": 0, "raman_active": false, "kinetic_energy": "Cl 66%, Cr 24%"}, {"frequency_cm-1": 174, "symmetry": "B2g", "relative_intensity": null, "raman_active": true, "kinetic_energy": "Cl 67%, Cr 33%"}, {"frequency_cm-1": 217, "symmetry": "Ag", "relative_intensity": null, "raman_active": true, "kinetic_energy": "Cl 66%, Cr 32%"}, {"frequency_cm-1": 270, "symmetry": "B3u (∥ a)", "relative_intensity": 11, "raman_active": false, "kinetic_energy": "Cl 66%, Cr 26%"}, {"frequency_cm-1": 304, "symmetry": "B3g", "relative_intensity": null, "raman_active": true, "kinetic_energy": "Cr 94%"}, {"frequency_cm-1": 308, "symmetry": "B2g", "relative_intensity": null, "raman_active": true, "kinetic_energy": "Cr 67%, Cl 33%"}, {"frequency_cm-1": 350, "symmetry": "B1u (∥ c)", "relative_intensity": 4, "raman_active": false, "kinetic_energy": "Cl 66%, Cr 25%"}, {"frequency_cm-1": 420, "symmetry": "Ag", "relative_intensity": null, "raman_active": true, "kinetic_energy": "Cr 61%, Cl 34%"}, {"frequency_cm-1": 447, "symmetry": "B3u (∥ a)", "relative_intensity": 64, "raman_active": false, "kinetic_energy": "O 76%, Cr 24%", "motion": "stretches Cr–O"}, {"frequency_cm-1": 469, "symmetry": "Ag", "relative_intensity": null, "raman_active": true, "kinetic_energy": "O 93%", "motion": "stretches Cr–O"}, {"frequency_cm-1": 478, "symmetry": "B2g", "relative_intensity": null, "raman_active": true, "kinetic_energy": "O 100%", "motion": "stretches Cr–O"}, {"frequency_cm-1": 524, "symmetry": "B2u (∥ b)", "relative_intensity": 100, "raman_active": false, "kinetic_energy": "O 74%, Cr 26%", "motion": "stretches Cr–O"}, {"frequency_cm-1": 566, "symmetry": "B1u (∥ c)", "relative_intensity": 15, "raman_active": false, "kinetic_energy": "O 75%, Cr 25%", "motion": "stretches Cr–O"}, {"frequency_cm-1": 632, "symmetry": "B3g", "relative_intensity": null, "raman_active": true, "kinetic_energy": "O 96%", "motion": "stretches Cr–O"}]}, "ground_state": {"method": "r²SCAN+U+rVV10", "program": "dft", "energy_above_hull_meV_per_atom": 24, "magnetic_order": "ferromagnetic", "kind_of_order_is_decided_in_this_method": false}, "notes_on_the_results": {"notes": ["The Born charges, as means over directions and each element's atoms, are 2.94 for Cr, −2.09 for O and −0.85 for Cl. A line's dipole needn't follow from the mean Born charges, since their principal values run from 1.86 to 3.63 for Cr, from −3.11 to −0.99 for O and from −1.46 to −0.20 for Cl.", "The remaining notes are on the crystal's structure and ground state.", "The magnetic order is undecided, since the lowest states are too close to rank with confidence.", "The gap depends on the order: in r²SCAN+U+rVV10 and on the same k-points, another state, with opposed spins and no net moment, has a gap that is 0.10 eV wider."]}, "run_times": {"this_property": ["r²SCAN+U+rVV10 finite-difference Γ-point phonons with their ground state (6 atoms, 168 k-points, spin-polarised): 33 s on 16 vCPUs (AMD EPYC).", "r²SCAN+U+rVV10 single point with Berry-phase polarisation, 7 runs (6 atoms, 288 k-points, spin-polarised): 24 to 34 s each on 4 vCPUs (Intel Xeon), summing to 3.1 min.", "r²SCAN+U+rVV10 single point with Berry-phase polarisation, 3 runs (6 atoms, 288 k-points, spin-polarised): 6 to 8 s each on 16 vCPUs (AMD EPYC), summing to 21 s.", "HSE06 single point (6 atoms, 48 k-points, spin-polarised): 12 s on 16 vCPUs (Intel Xeon).", "HSE06 DFPT permittivity and Born charges with their ground state (6 atoms, 48 k-points, further k-points of its own for the field's response, spin-polarised): 2.0 min on 16 vCPUs (AMD EPYC).", "Together these used 62 vCPU-minutes."]}}